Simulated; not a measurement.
{"formula": "MnCrVSe4", "space_group": "Cm", "property": "magnetic moments under pressure", "method": {"name": "r²SCAN, from cells of slightly less and more volume with the shape and atoms relaxed, at 0 K", "program": "dft", "known_error": "In our tests of r²SCAN on three strongly magnetic metals, the net moment's fall with pressure was within 12% of the measured one in two of them, but three times too small in YFe₂, and in 29 crystals whose d ln m/d ln V was 1 or more, another meta-GGA found no magnetic order in half, and typically differed by a factor of two in the rest."}, "notes": ["r²SCAN can give V, Cr or Mn moments that are too large, or that the real metal lacks, and may then make it far too soft. In one test, on ten metals in which a third or more of the atoms were of those elements and had at least 1 μB, three bulk moduli were 24 to 43% below the measured ones, and the rest within 18%.", "The remaining notes are on the crystal's structure and ground state.", "Without a U, r²SCAN can turn an insulating sulfide or selenide with moments into a metal, as r²SCAN did GaV₄S₈ in our tests, though most such metals had no gap in HSE06 either.", "r²SCAN can give a metal moments that are too large, or that the real one lacks, and can choose the wrong order."], "caution": "The crystal's structure or ground state is in some doubt; see the notes after the results.", "structure": {"cell": {"a": 13.239, "b": 3.697, "c": 6.495, "beta": 116.86}, "sites": [["Mn", "2a", 0, 0, 0], ["Cr", "2a", 0.2678, 0, 0.2913], ["V", "2a", 0.5401, 0, 0.588], ["Se", "2a", 0.1522, 0, 0.8429], ["Se", "2a", 0.3859, 0, 0.7244], ["Se", "2a", 0.6349, 0, 0.3112], ["Se", "2a", 0.9021, 0, 0.274]], "relaxed_in": "r²SCAN", "starting_structure": "a calculated one from the Open Quantum Materials Database"}, "values": {"log_moment_slope_with_log_volume": 0.3, "hydrostatic_bulk_modulus_GPa": 70.0}, "ground_state": {"method": "r²SCAN", "program": "dft", "energy_above_hull_meV_per_atom": 61, "magnetic_order": "ferromagnetic"}, "notes_on_the_results": {"notes": ["With 2% less and more volume (steps of 0.02 in ln V), and the shape and atoms relaxed, in the same magnetic order, the pressure changes by +1.46 and −1.34 GPa, which is a bulk modulus of 70.0 GPa. Each 1% of volume changes a by 0.39%, b by 0.30% and c by 0.34%, and the angles too.", "The integral of the spin density's size, which is 1.58 μB per atom, changes by −0.59% when squeezed and by +0.61% when stretched, so d ln m/d ln V is 0.30. The net moment doesn't change.", "The remaining notes are on the crystal's structure and ground state.", "The crystal's relaxation moved far from the starting structure."]}, "run_times": {"this_property": ["r²SCAN relaxation in a fixed cell, 7 runs (7 atoms, 648 k-points, spin-polarised): from 37 s (1 step) to 79 s (5 steps) on 16 vCPUs (AMD EPYC), summing to 7.3 min."]}}